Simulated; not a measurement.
{"formula": "CaY4Sb5", "space_group": "Immm", "property": "relaxed structure and formation energy", "method": {"name": "r²SCAN+rVV10", "program": "dft"}, "notes": ["A learned potential took the relaxation's first steps, and DFT finished it. No distortion of lower symmetry was looked for, except any that an order of spins or orbitals brings, so the crystal may be unstable against one.", "The values with spin–orbit coupling rest on a further run, with no atom moved. All the others leave it out.", "The hull is built from a list of measured and predicted phases of these elements, in the same method. Most of those were relaxed by a learned potential and then loosely by DFT, which in a few left the potential's cell as it was.", "In our tests the cohesive energies of 22 transition metals missed by 0.4 eV per atom on average, and a compound carries its elements' errors in proportion.", "The states at the Fermi level are averaged over about 0.1 eV.", "A label such as Y1 counts that element's sites, in the structure's order.", "The formation energy is relative to fcc Ca, hcp Y (ferromagnetic in r²SCAN+rVV10, unlike the real metal; the moments lower that metal by about 40 meV per Y atom) and rhombohedral Sb.", "Our list of phases has no other structure of this formula, so none was compared."], "values": {"formation_energy_eV_per_atom": -1.307, "energy_above_hull_meV_per_atom": 34, "cohesive_energy_eV_per_atom": 4.66, "band_gap_eV": 0.0, "states_at_fermi_level_per_eV_per_atom": 0.26, "unenhanced_sommerfeld_coefficient_mJ_per_K2_per_mol_of_atoms": 0.6, "density_g_per_cm3": 5.56, "volume_Å3_per_atom": 30.01, "magnetic_order": "none", "formation_energy_with_spin_orbit_eV_per_atom": -1.313, "band_gap_with_spin_orbit_eV": 0.0, "states_at_fermi_level_with_spin_orbit_per_eV_per_atom": 0.26, "dimensions_of_bonding": 3, "is_polar": false, "nearest_neighbours_Å": {"Y–Sb": 3.06, "Ca–Sb": 3.1}, "neighbours": {"Ca": "6 Sb (2 at 3.10 and 4 at 3.17 Å) [octahedron]", "Y1": "6 Sb (2 at 3.06, 2 at 3.10 and 2 at 3.11 Å) [octahedron]", "Y2": "6 Sb (2 at 3.09, 2 at 3.10 and 2 at 3.12 Å) [octahedron]", "Sb1": "4 Y at 3.09 Å and 2 Ca at 3.10 Å", "Sb2": "4 Y (2 at 3.06 and 2 at 3.10 Å) and 2 Ca at 3.17 Å", "Sb3": "6 Y (2 at 3.10, 2 at 3.11 and 2 at 3.12 Å) [octahedron]"}, "lowest_mixture_of_other_formulas": [{"formula": "YSb", "space_group": "Fm-3m", "share_of_atoms": 0.8, "formation_energy_eV_per_atom": -1.405, "structure_is_from": "the Materials Project"}, {"formula": "CaSb", "space_group": "P-62m", "share_of_atoms": 0.2, "formation_energy_eV_per_atom": -1.09, "structure_is_by_analogy": true}], "energy_above_that_mixture_meV_per_atom": 34}, "structure": {"cell": {"a": 4.388, "b": 6.206, "c": 22.042}, "sites": [["Ca", "2a", 0, 0, 0], ["Y", "4i", 0, 0, 0.2005], ["Y", "4i", 0, 0, 0.4014], ["Sb", "2d", 0.5, 0, 0.5], ["Sb", "4j", 0.5, 0, 0.1039], ["Sb", "4j", 0.5, 0, 0.3006]], "relaxed_in": "r²SCAN+rVV10", "before_relaxation": {"source": "a calculated one from the Alexandria database", "space_group": "Immm", "cell": {"a": 4.405, "b": 6.245, "c": 22.177}, "sites": [["Ca", "2a", 0, 0, 0], ["Y", "4i", 0, 0, 0.2007], ["Y", "4i", 0, 0, 0.4012], ["Sb", "2d", 0.5, 0, 0.5], ["Sb", "4j", 0.5, 0, 0.1042], ["Sb", "4j", 0.5, 0, 0.3006]]}}, "notes_on_the_results": {"notes": ["No lower state came from starting with parallel spins."], "on_the_method": {"known_error": "On compounds with a large volume per atom in our tests, it missed measured formation enthalpies by 0.06 eV per atom and volumes by 1.7% on average. Its competing phases and elements may have used any of our builds. Put on one zero, their energies agreed within 0.13 meV per atom in nine of ten, but about one magnetic run in fifty ended in another state."}}, "run_times": {"relaxation_and_ground_state": ["The learned potential PET-MAD, first guess at the structure, which DFT may not use (10 atoms): 13 s on 4 vCPUs (AMD EPYC).", "r²SCAN+rVV10 single point, 2 runs (10 atoms): 11 s (120 k-points, light settings) and 16 s (36 k-points, spin-polarised) on 4 vCPUs (AMD EPYC).", "r²SCAN+rVV10 single point, 3 runs (10 atoms): from 8 s (120 k-points, spin-polarised, light settings) to 9 s (336 k-points) on 16 vCPUs (AMD EPYC), summing to 26 s.", "r²SCAN+rVV10 relaxation (10 atoms, 120 k-points, 4 steps): 12 s on 16 vCPUs (AMD EPYC).", "r²SCAN+rVV10 single point with band energies (10 atoms, 200 k-points, bands at 156 k-points): 17 s on 16 vCPUs (AMD EPYC).", "r²SCAN+rVV10 single point with density of states (10 atoms, 64 k-points, 512-point k-mesh for the density of states): 13 s on 16 vCPUs (AMD EPYC).", "r²SCAN+rVV10+SOC single point with density of states (10 atoms, 64 k-points, 512-point k-mesh for the density of states): 35 s on 16 vCPUs (AMD EPYC).", "Together these used 30 vCPU-minutes."]}}